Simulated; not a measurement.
{"material": "amorphous Hf₀.₉Sc₀.₁O₁.₉₅ on monolayer MoS₂", "family": "amorphous insulators on monolayer channels", "design": {"channel": "MoS2", "host": "Hf", "guest": "Sc", "share": 0.1, "nitrogen": 0}, "what": "one periodic stack of amorphous Hf₀.₉Sc₀.₁O₁.₉₅ and monolayer MoS₂, with two interfaces", "formula": "Hf34Mo12Sc4H8O78S24", "method": "A stack is periodic, with one perfect trigonal prismatic sheet of 12 formula units between the two faces of a film of the insulator. The film was melted and quenched alone by the learned potential PET-MAD, with every mass set to 25 u, and four hydrogens on each face, which extra anions balance (two H₂O in an oxide). Restraints kept it within 21 Å, the anions apart, and each hydrogen on an anion near its face. That potential, with D3's dispersion, laid the sheet on the film and set the stack's height. Then r²SCAN+rVV10 relaxed its atoms for up to about eight steps at Γ, and r²SCAN at one other k-point lined up the sheet and the film's middle by the potentials at their atoms. The insulator's edges are medians over 6 cells of the glass alone, which PET-MAD quenched and r²SCAN relaxed. They are from PBE0 with 1/ε∞ of exact exchange, in one snapshot of PET-MAD's zero-point and 300 K vibrations. The sheet is cut from the 2H crystal, as r²SCAN+rVV10 relaxes that. Its edges are the free sheet's in HSE06, each moved as spin–orbit coupling moves r²SCAN's. The code is our DFT code, but for the crystal, the spin–orbit shifts and the glass's ε∞, which are VASP's.", "check_against_measurements": {"summary": "This method failed its check, against 20 barriers for holes by photoemission on MoS₂ and WS₂ of one or more layers. A change of insulator was 1.31 eV off (root mean square), where 0.5 was allowed and predicting no change gives 1.28. The values were 1.0 eV off, and the worst, one each of TiO₂ and ZnO, 2.5 eV. Three changes of channel on silica were 0.95 eV off, against 0.57. Six conduction edges by internal photoemission were from 0.4 eV too low to 1.4 eV too high. These figures are from before hydrogen was tethered to the anions in the melt. The channel's gap, which the barrier for electrons subtracts, is unchecked, as are the density, the permittivity and the bonds.", "properties": {}}, "caveats": ["The barriers rest on the dipoles of the film's faces, which the potential and the assumed amount of hydrogen set, and the standard errors leave that out. The potential feels no long-range field, and nothing keeps a film unpolarised. So a stack's barriers are for the film's middle, between faces whose own can differ by 2 eV. An insulator that is grown on a sheet may meet it quite differently, and its screening of the sheet's gap isn't included.", "A stack has a gap if r²SCAN gives it over 0.3 eV at its one k-point. The others are averaged in, and the mean is unsound if they are the majority.", "By our own rule, a cell is partly crystallised if its cations' strongest Bragg peak is over half a perfect crystal's. Glassy ones have 0.15 to 0.4 of it, and some lie between.", "The hybrid's gaps of these glasses can miss those of real films by about 2 eV either way. Silica's is 9.9 eV against a measured 8.9 (Afanas'ev and Stesmans, 2000).", "The quick quench leaves defects in some films, such as molecules of water, or silicon with under four anions."], "against_photoemission": "This very pair wasn't compared. In the check's HfO₂ on multilayer MoS₂, the barrier for holes is 0.19 eV above the median of 2 series of measurements (whose values span 0.2 eV). This design may miss by another amount.", "this_stack": {"electron_barrier_ev": 2.512, "hole_barrier_ev": 1.46, "r2scan_gap_at_one_k_point_ev": 2.141}, "mean_of_all_stacks": {"electron_barrier_ev": 2.398, "hole_barrier_ev": 1.575, "percent_with_a_gap": 100.0}, "partly_crystallised": false, "strongest_bragg_peak_of_the_cations": 0.252, "closest_pair_across_without_hydrogen": {"atoms": "S–O", "angstrom": 3.05}, "hydrogens_on_no_anion": 0, "oxygens_with_two_or_more_hydrogens": 0, "quench_ps": 14.4, "structure_from_learned_potential": {"lattice_angstrom": [[11.0, 0.0, 0.0], [-5.5, 9.526, 0.0], [0.0, 0.0, 24.829]], "sites_fractional": [["Mo", 0.1639, 0.6631, 0.0568], ["S", 0.831, 0.3302, 0.9947], ["S", 0.8316, 0.3312, 0.1199], ["Mo", 0.3308, 0.9964, 0.0568], ["S", 0.9972, 0.6621, 0.9938], ["S", 0.9976, 0.6639, 0.1193], ["Mo", 0.1636, 0.1633, 0.0568], ["S", 0.8303, 0.8306, 0.9938], ["S", 0.8304, 0.8308, 0.1171], ["Mo", 0.33, 0.4973, 0.0573], ["S", 0.9979, 0.1648, 0.9942], ["S", 0.9973, 0.1639, 0.1194], ["Mo", 0.4977, 0.8308, 0.0573], ["S", 0.1642, 0.4972, 0.9944], ["S", 0.1641, 0.4979, 0.1198], ["Mo", 0.4984, 0.3307, 0.0572], ["S", 0.1644, 0.9968, 0.994], ["S", 0.1634, 0.9963, 0.1192], ["Mo", 0.6636, 0.6625, 0.0565], ["S", 0.3313, 0.3312, 0.9949], ["S", 0.3305, 0.3304, 0.1196], ["Mo", 0.8306, 0.9984, 0.0564], ["S", 0.4968, 0.6635, 0.9952], ["S", 0.4979, 0.6639, 0.1196], ["Mo", 0.6651, 0.1637, 0.0574], ["S", 0.3308, 0.8299, 0.9943], ["S", 0.3301, 0.83, 0.1196], ["Mo", 0.8309, 0.4969, 0.057], ["S", 0.4989, 0.1637, 0.9947], ["S", 0.4975, 0.1634, 0.1196], ["Mo", 0.9975, 0.8294, 0.056], ["S", 0.6645, 0.4963, 0.9943], ["S", 0.6647, 0.4979, 0.1196], ["Mo", 0.998, 0.331, 0.0571], ["S", 0.6638, 0.9977, 0.9943], ["S", 0.6646, 0.9972, 0.1201], ["O", 0.8811, 0.8228, 0.2371], ["Hf", 0.5207, 0.7796, 0.8017], ["O", 0.6914, 0.467, 0.7183], ["O", 0.2436, 0.9692, 0.5439], ["Hf", 0.4207, 0.3291, 0.3948], ["O", 0.8595, 0.4457, 0.8073], ["O", 0.8315, 0.0839, 0.6429], ["O", 0.2216, 0.4403, 0.6728], ["O", 0.4763, 0.0503, 0.4731], ["Sc", 0.0892, 0.0252, 0.7153], ["O", 0.4536, 0.7668, 0.3646], ["O", 0.1352, 0.673, 0.3064], ["Hf", 0.7635, 0.6825, 0.731], ["O", 0.0663, 0.8957, 0.646], ["O", 0.5378, 0.2465, 0.3676], ["Hf", 0.6005, 0.3725, 0.6421], ["O", 0.1314, 0.7399, 0.8516], ["O", 0.7494, 0.9785, 0.3076], ["Hf", 0.8205, 0.042, 0.3897], ["O", 0.348, 0.6524, 0.751], ["O", 0.9851, 0.7964, 0.3377], ["O", 0.2144, 0.0235, 0.7691], ["O", 0.4614, 0.6986, 0.8707], ["O", 0.417, 0.7223, 0.6333], ["Hf", 0.7992, 0.0333, 0.7349], ["O", 0.1715, 0.551, 0.3887], ["Hf", 0.6333, 0.071, 0.6322], ["O", 0.098, 0.2659, 0.5979], ["Hf", 0.8289, 0.8436, 0.308], ["O", 0.7088, 0.9475, 0.803], ["O", 0.2961, 0.7225, 0.538], ["O", 0.4573, 0.4236, 0.6711], ["O", 0.3198, 0.1552, 0.8823], ["O", 0.5739, 0.6533, 0.7541], ["O", 0.3423, 0.5242, 0.5693], ["O", 0.0951, 0.4579, 0.5334], ["O", 0.8831, 0.2381, 0.5131], ["O", 0.1814, 0.7032, 0.6672], ["O", 0.9257, 0.2559, 0.3758], ["O", 0.5463, 0.4634, 0.5767], ["O", 0.4512, 0.6675, 0.4717], ["Hf", 0.5541, 0.6638, 0.4017], ["O", 0.1743, 0.4187, 0.2955], ["Sc", 0.8758, 0.907, 0.615], ["O", 0.4166, 0.7399, 0.2558], ["O", 0.7871, 0.6977, 0.6438], ["Sc", 0.3907, 0.1714, 0.5086], ["O", 0.4111, 0.9788, 0.6519], ["Hf", 0.3777, 0.4883, 0.729], ["O", 0.2282, 0.1603, 0.6595], ["O", 0.0096, 0.846, 0.4521], ["Hf", 0.8524, 0.8784, 0.4876], ["O", 0.1727, 0.3628, 0.4527], ["O", 0.5102, 0.3567, 0.4692], ["O", 0.694, 0.2279, 0.5713], ["O", 0.2539, 0.2342, 0.5318], ["Hf", 0.3747, 0.8072, 0.6974], ["Hf", 0.7206, 0.3169, 0.7541], ["O", 0.7941, 0.4916, 0.6111], ["O", 0.9771, 0.0272, 0.3431], ["O", 0.649, 0.0755, 0.3859], ["Hf", 0.0687, 0.6757, 0.3794], ["O", 0.4423, 0.9963, 0.3132], ["O", 0.7533, 0.2945, 0.2885], ["Hf", 0.7593, 0.2926, 0.3662], ["Hf", 0.0132, 0.2786, 0.6677], ["O", 0.841, 0.5353, 0.5123], ["Hf", 0.0962, 0.7828, 0.5172], ["O", 0.8211, 0.7016, 0.8086], ["Hf", 0.0618, 0.2261, 0.5162], ["O", 0.6184, 0.6933, 0.3103], ["Hf", 0.2718, 0.0233, 0.6217], ["O", 0.7077, 0.6571, 0.4788], ["O", 0.6119, 0.5177, 0.3864], ["O", 0.4313, 0.212, 0.5959], ["O", 0.579, 0.9581, 0.5623], ["O", 0.8426, 0.2378, 0.7292], ["O", 0.7608, 0.8271, 0.3941], ["O", 0.6294, 0.225, 0.6769], ["O", 0.3076, 0.1235, 0.4312], ["Hf", 0.8904, 0.408, 0.5566], ["O", 0.963, 0.6871, 0.7286], ["Hf", 0.7354, 0.6157, 0.562], ["O", 0.4214, 0.8954, 0.78], ["Hf", 0.2767, 0.6178, 0.3109], ["Hf", 0.1108, 0.0038, 0.3941], ["O", 0.9839, 0.4266, 0.6325], ["O", 0.1197, 0.6708, 0.459], ["O", 0.7282, 0.9719, 0.4672], ["Hf", 0.4317, 0.0394, 0.3914], ["O", 0.2217, 0.8927, 0.3851], ["Hf", 0.6719, 0.1091, 0.4984], ["O", 0.9326, 0.7968, 0.551], ["Hf", 0.1407, 0.3389, 0.3683], ["Hf", 0.2, 0.5804, 0.605], ["O", 0.5423, 0.1975, 0.7914], ["Hf", 0.3188, 0.3435, 0.6029], ["Hf", 0.5402, 0.896, 0.302], ["O", 0.0229, 0.1603, 0.7297], ["O", 0.9431, 0.0257, 0.5463], ["O", 0.8641, 0.896, 0.7113], ["O", 0.8647, 0.5098, 0.386], ["Hf", 0.49, 0.7419, 0.5541], ["Hf", 0.7168, 0.4805, 0.4465], ["O", 0.3427, 0.3476, 0.783], ["O", 0.6038, 0.9389, 0.6985], ["O", 0.7231, 0.2963, 0.452], ["Hf", 0.2318, 0.5683, 0.472], ["O", 0.0534, 0.6439, 0.577], ["O", 0.2252, 0.214, 0.3598], ["Sc", 0.9806, 0.6751, 0.6489], ["O", 0.9951, 0.0751, 0.4439], ["O", 0.6964, 0.7879, 0.563], ["O", 0.3707, 0.4859, 0.376], ["Hf", 0.3587, 0.1856, 0.8064], ["Hf", 0.9648, 0.6489, 0.8066], ["H", 0.0376, 0.8033, 0.305], ["H", 0.6978, 0.2906, 0.2583], ["H", 0.5686, 0.6258, 0.2826], ["H", 0.8882, 0.818, 0.1987], ["H", 0.2256, 0.8172, 0.8515], ["H", 0.475, 0.6825, 0.9077], ["H", 0.3256, 0.2112, 0.9128], ["H", 0.4743, 0.9972, 0.7838]]}, "structure_after_r2scan": {"lattice_angstrom": [[11.0, 0.0, 0.0], [-5.5, 9.526, 0.0], [0.0, 0.0, 24.829]], "sites_fractional": [["Mo", 0.121, 0.6319, 0.0608], ["S", 0.7874, 0.2981, 0.9981], ["S", 0.7877, 0.299, 0.1239], ["Mo", 0.2876, 0.9648, 0.0608], ["S", 0.9541, 0.6313, 0.9976], ["S", 0.954, 0.6322, 0.1235], ["Mo", 0.1201, 0.1311, 0.0608], ["S", 0.787, 0.7984, 0.997], ["S", 0.7853, 0.7974, 0.1221], ["Mo", 0.2866, 0.4648, 0.0609], ["S", 0.9541, 0.1322, 0.9978], ["S", 0.9536, 0.1311, 0.1237], ["Mo", 0.4539, 0.7986, 0.0611], ["S", 0.1203, 0.4651, 0.9979], ["S", 0.1209, 0.4655, 0.124], ["Mo", 0.4542, 0.2979, 0.0608], ["S", 0.121, 0.9649, 0.9976], ["S", 0.1204, 0.9645, 0.1234], ["Mo", 0.6201, 0.6309, 0.06], ["S", 0.287, 0.2981, 0.9982], ["S", 0.287, 0.298, 0.1236], ["Mo", 0.7871, 0.9652, 0.0603], ["S", 0.4529, 0.6315, 0.9982], ["S", 0.4542, 0.6313, 0.1235], ["Mo", 0.6208, 0.1317, 0.0612], ["S", 0.2877, 0.7985, 0.9978], ["S", 0.2874, 0.7983, 0.124], ["Mo", 0.7874, 0.4651, 0.0607], ["S", 0.4549, 0.1314, 0.9982], ["S", 0.4539, 0.1316, 0.124], ["Mo", 0.9536, 0.7981, 0.0601], ["S", 0.6205, 0.4639, 0.9974], ["S", 0.6207, 0.4654, 0.1235], ["Mo", 0.9543, 0.2986, 0.061], ["S", 0.6201, 0.9653, 0.9979], ["S", 0.6209, 0.9648, 0.1241], ["O", 0.905, 0.8453, 0.2359], ["Hf", 0.5331, 0.7854, 0.8004], ["O", 0.7047, 0.4756, 0.7162], ["O", 0.2536, 0.9778, 0.5419], ["Hf", 0.4359, 0.3414, 0.3931], ["O", 0.8657, 0.4522, 0.8065], ["O", 0.8438, 0.0934, 0.6409], ["O", 0.2337, 0.4473, 0.6712], ["O", 0.4883, 0.0627, 0.472], ["Sc", 0.1022, 0.0336, 0.714], ["O", 0.4678, 0.7783, 0.3612], ["O", 0.1465, 0.6834, 0.3052], ["Hf", 0.7761, 0.6912, 0.7299], ["O", 0.0815, 0.9013, 0.6461], ["O", 0.5543, 0.2589, 0.3671], ["Hf", 0.613, 0.3807, 0.6405], ["O", 0.1287, 0.7434, 0.8573], ["O", 0.7603, 0.9894, 0.3084], ["Hf", 0.8326, 0.0518, 0.3897], ["O", 0.3618, 0.6603, 0.749], ["O", 0.9965, 0.8062, 0.3371], ["O", 0.2246, 0.0349, 0.7701], ["O", 0.4776, 0.7069, 0.8699], ["O", 0.4299, 0.729, 0.6315], ["Hf", 0.81, 0.0413, 0.7326], ["O", 0.1865, 0.5627, 0.3873], ["Hf", 0.6447, 0.0795, 0.6295], ["O", 0.1104, 0.2781, 0.5956], ["Hf", 0.845, 0.8585, 0.3069], ["O", 0.7201, 0.9529, 0.8003], ["O", 0.309, 0.7309, 0.5368], ["O", 0.4689, 0.43, 0.6697], ["O", 0.3345, 0.167, 0.8838], ["O", 0.5852, 0.6585, 0.7522], ["O", 0.3535, 0.5321, 0.5665], ["O", 0.1059, 0.4675, 0.5312], ["O", 0.8951, 0.2459, 0.5103], ["O", 0.1939, 0.7081, 0.6667], ["O", 0.9393, 0.2657, 0.3761], ["O", 0.5596, 0.4743, 0.5753], ["O", 0.4642, 0.6785, 0.4695], ["Hf", 0.5668, 0.6764, 0.3998], ["O", 0.1837, 0.4258, 0.2941], ["Sc", 0.8888, 0.9162, 0.6141], ["O", 0.4221, 0.7449, 0.2523], ["O", 0.8022, 0.7058, 0.6431], ["Sc", 0.4045, 0.1828, 0.507], ["O", 0.4219, 0.9862, 0.6497], ["Hf", 0.3895, 0.4949, 0.7272], ["O", 0.2363, 0.1671, 0.6568], ["O", 0.024, 0.8555, 0.4504], ["Hf", 0.8672, 0.8885, 0.4867], ["O", 0.1878, 0.3729, 0.4509], ["O", 0.524, 0.3692, 0.4674], ["O", 0.7057, 0.2359, 0.5689], ["O", 0.2668, 0.2442, 0.5302], ["Hf", 0.3886, 0.8149, 0.6954], ["Hf", 0.7301, 0.324, 0.7526], ["O", 0.8062, 0.4993, 0.609], ["O", 0.9913, 0.0407, 0.3421], ["O", 0.6667, 0.0923, 0.3916], ["Hf", 0.0831, 0.6875, 0.3789], ["O", 0.4677, 0.0116, 0.3124], ["O", 0.7772, 0.311, 0.2899], ["Hf", 0.7762, 0.3062, 0.3673], ["Hf", 0.0247, 0.2872, 0.6656], ["O", 0.8589, 0.5518, 0.5107], ["Hf", 0.1062, 0.7903, 0.5161], ["O", 0.8284, 0.7075, 0.8078], ["Hf", 0.0741, 0.2354, 0.5145], ["O", 0.633, 0.7081, 0.3065], ["Hf", 0.2832, 0.0314, 0.6193], ["O", 0.7213, 0.6698, 0.4783], ["O", 0.6261, 0.5315, 0.3849], ["O", 0.4434, 0.221, 0.5944], ["O", 0.5905, 0.9663, 0.5598], ["O", 0.8525, 0.2452, 0.7284], ["O", 0.7753, 0.8371, 0.3919], ["O", 0.6401, 0.2321, 0.6753], ["O", 0.3213, 0.1358, 0.4295], ["Hf", 0.9019, 0.4174, 0.5539], ["O", 0.9754, 0.6942, 0.7292], ["Hf", 0.7492, 0.626, 0.5615], ["O", 0.4364, 0.9031, 0.7777], ["Hf", 0.2859, 0.625, 0.309], ["Hf", 0.1261, 0.016, 0.3928], ["O", 0.9943, 0.434, 0.6301], ["O", 0.1334, 0.6804, 0.458], ["O", 0.7402, 0.9762, 0.4668], ["Hf", 0.4477, 0.0516, 0.3902], ["O", 0.2372, 0.9043, 0.3831], ["Hf", 0.6845, 0.117, 0.4956], ["O", 0.9458, 0.8081, 0.5505], ["Hf", 0.153, 0.3466, 0.3668], ["Hf", 0.2124, 0.5886, 0.6033], ["O", 0.5516, 0.2056, 0.7902], ["Hf", 0.3311, 0.3529, 0.6011], ["Hf", 0.5521, 0.9012, 0.2971], ["O", 0.0336, 0.1679, 0.7272], ["O", 0.9563, 0.0357, 0.5455], ["O", 0.8762, 0.9043, 0.7096], ["O", 0.8785, 0.522, 0.3855], ["Hf", 0.5031, 0.7504, 0.5522], ["Hf", 0.7309, 0.4952, 0.4456], ["O", 0.354, 0.3552, 0.7818], ["O", 0.6165, 0.9459, 0.6952], ["O", 0.738, 0.3127, 0.4529], ["Hf", 0.2448, 0.5772, 0.4707], ["O", 0.067, 0.6542, 0.5763], ["O", 0.2401, 0.2244, 0.3578], ["Sc", 0.9938, 0.6804, 0.649], ["O", 0.0085, 0.0844, 0.4429], ["O", 0.7089, 0.7972, 0.564], ["O", 0.3847, 0.498, 0.3735], ["Hf", 0.37, 0.1952, 0.8072], ["Hf", 0.9716, 0.6552, 0.8073], ["H", 0.048, 0.8101, 0.3045], ["H", 0.744, 0.3166, 0.255], ["H", 0.5864, 0.6332, 0.2809], ["H", 0.9352, 0.8274, 0.2023], ["H", 0.2155, 0.8261, 0.8656], ["H", 0.4681, 0.6784, 0.9069], ["H", 0.297, 0.2, 0.9114], ["H", 0.4854, 0.0047, 0.7823]]}, "definitions": "The barrier for holes is the channel's valence edge less the insulator's, and that for electrons is the insulator's conduction edge less the channel's. By our own rule, the glass's valence edge passes over one filled level for every 20 anions, which in oxides usually puts it 0.2 to 0.7 eV under the highest, and with nitrogen can put it further. Its conduction edge passes over up to as many empty levels that are spread over fewer than ten atoms.", "run_times": ["r²SCAN and HSE06 on the channel in our DFT code, 2 runs (3 to 12 atoms): 8 to 30 s each on 16 vCPUs (AMD EPYC, Intel Xeon).", "melt, quench and vibrations of the glass with PET-MAD, 6 runs (106 atoms): 2,211 to 2,326 s each on 4 vCPUs (AMD EPYC).", "r²SCAN relaxation of the glass in our DFT code, 6 runs (106 atoms): 157 to 809 s each on 16 vCPUs (AMD EPYC, Intel Xeon).", "levels of the glass in our DFT code, once with HSE06 and twice with dielectric-dependent PBE0, 6 runs (106 atoms): 526 to 819 s each on 16 vCPUs (AMD EPYC, Intel Xeon).", "melt and quench of the film with PET-MAD, 16 runs (124 atoms): 1,875 to 2,293 s each on 4 vCPUs (AMD EPYC).", "relaxation of the sheet on the film with PET-MAD and D3, 16 runs (160 atoms): 448 to 923 s each on 4 vCPUs (AMD EPYC).", "r²SCAN+rVV10 relaxation of the stack in our DFT code, 16 runs (160 atoms): 98 to 421 s each on 16 vCPUs (AMD EPYC, Intel Xeon)."]}